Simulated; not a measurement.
{"film": "amorphous InGaZnO₄ of low density (4.75 g/cm³)", "defect": "two added H, from a split H₂", "method": "Plane-wave PAW DFT in VASP 6.6.1, with the potentials In_d, Ga_d_GW, Zn, O and H, at 450 eV, in a periodic amorphous cell of about 72 metal atoms, made self-consistent at the one k-point (¼, ¼, ¼). Each run begins with a rough one in PBEsol, which in a charged cell gives a BRMIX warning, as it starts from neutral atoms. Every run is a single point at a structure that r²SCAN relaxed in our DFT code, in a cell that a learned potential had quenched. A defect's structure is a minimum from a search about one site. It needn't be the lowest there, nor its charge the stable one. The cell has one defect for about 100 O, and a uniform background cancels any charge. Its O are matched to the perfect film's by the least movement, which also names any vacant site, and a distance from the defect is from the nearest of that site and its H. r²SCAN and LAK are meta-GGAs, and HSE06 is a screened hybrid. A quadrupole coupling, as NMR sees it, is C_Q = eQV_zz/h, where V_zz is the largest principal value in size of the electric field gradient at the nucleus, with the atoms at rest and no spin. η is that tensor's asymmetry, from 0 to 1, and near 1 the sign of C_Q means little. Q is 2.85783 for ²H, −25.58 for ¹⁷O, 772 for ¹¹⁵In, 107 for ⁷¹Ga and 122 for ⁶⁷Zn, in mb (Pyykkö, Mol. Phys. 116, 1328, 2018), the last good to 8%. The cores are frozen, so their polarisation is left out. The atoms described are any H, any hydroxyl's O, the nearest metal to any H on metal and, where electrons are trapped, the nearby metal or pair of metals whose spheres gain most s electrons in r²SCAN. Beside an H, those must also match the metals that hold the electrons in our DFT code. If that leaves no O or no metal, the most changed one is added, which is that within 4 Å whose 1s level the defect moves most, up or down. In, Ga and Zn count as bonded to O within 2.65, 2.35 and 2.5 Å, and to H within 2.45, 2.2 and 2.25, and H to O within 1.3.", "film's_making": "The film is modelled by 8 cubic, periodic and stoichiometric cells of 168 atoms, with no surface and no hydrogen of their own. A learned potential cooled each from a melt, at 10 K/ps from 1,900 to 700 K, in a swollen box that it then released, which left it less dense, with wider voids. r²SCAN relaxed the cells to zero pressure, though a cube keeps a shear stress of about 1 GPa, and aged them: it put a vacancy (neutral, and +2) or a proton at each O, or a hydride beside each metal atom, relaxed, undid that and relaxed again, and kept any form that was over 0.04 eV lower with no O–O or metal–metal bond. A wider search can still find lower ones. A sputtered or ALD film isn't made so, and its structure may differ.", "known_errors": "Against PySCF's r²SCAN with all electrons in 11 small molecules, the gradients at In, Ga and Zn were on average 10 to 12% too small with the usual potentials, and 2 to 4% with semicore ones, which free the next s and p shells. With either they were about 4% too small at O, and 3% too large at H. In four cells of amorphous InGaZnO₄, semicore potentials raised In's by 10%, Ga's by 9% and Zn's by 4%. No value here is corrected for that. In five defects' cells with the usual potentials, a cutoff of 600 eV or four k-points moved an element's in r²SCAN by under 1% on average. No larger cell was tried, and no second code has repeated a film.", "lab_check": "Against seven measured couplings of Zn, Ga and O in crystalline oxides and hydroxides, r²SCAN's median miss was 20%, which misses our bar of 15%, LAK's 20% and HSE06's 18%. r²SCAN's were 20 to 26% too small at three Ga, 43% at the one Zn, and up to 17% too large at three O. With semicore potentials, which we tried afterwards, its median miss was 18%. We found none at In or H, or in a film.", "series": "Quadrupole couplings: split H₂ molecules in amorphous InGaZnO₄ of low density (4.75 g/cm³)", "cell": {"name": "cell 4, site 77", "atoms_with_no_defect": "In24 Ga24 Zn24 O96", "side_Å": 13.71, "film's_density_g/cm³": 4.75}, "charge": "0", "hydrogen_is": "one H on metal and a hydroxyl", "atoms_within_4_Å_of_the_defect_or_described_below,_by_their_numbers_in_this_cell,_xyz_in_Å": "H 168: 0.00 0.00 0.00; H 169: 0.32 3.72 2.73; O 134: 0.71 0.60 0.26; Zn 48: -0.13 4.53 1.09; In 22: 0.36 4.28 4.54; Ga 37: 1.06 1.71 -1.22; O 116: 0.86 -2.17 0.65; In 15: 1.85 -0.61 1.60; O 148: -1.20 5.89 2.08; O 87: -0.48 1.61 -2.24; O 101: 0.76 6.36 4.38; Zn 64: -2.32 5.33 3.55; O 79: 1.16 5.89 0.40; O 150: 0.67 3.41 -0.61; O 121: -1.54 4.94 5.26; O 110: 2.41 4.41 5.33; O 102: 0.44 2.68 5.99; O 112: -1.83 4.34 -0.01; Zn 50: -0.02 -6.41 2.87; O 98: 0.71 -0.71 -3.52; O 162: 2.52 1.59 -2.23; In 18: -0.58 -3.35 1.56; In 10: 2.15 -2.97 -0.83; Ga 39: -0.69 0.51 -3.66; O 151: -1.89 -0.85 -3.23; O 125: 3.19 -1.38 -1.65", "nuclei": [{"nucleus": "²H of atom 168", "is": "a hydroxyl's H", "neighbours_(and_how_many_O_each_metal_has)": "nearest O at 0.967 and 2.42 Å; its O has Ga at 1.88 Å (4 O), In at 2.14 Å (4 O)", "C_Q_MHz": {"r²SCAN": 0.296, "LAK": 0.297, "HSE06": 0.298}, "η": {"r²SCAN": 0.1, "LAK": 0.1, "HSE06": 0.1}}, {"nucleus": "²H of atom 169", "is": "an H on metal", "neighbours_(and_how_many_O_each_metal_has)": "Zn at 1.88 Å (4 O), In at 1.89 Å (4 O); nearest O at 2.73 and 3.15 Å", "C_Q_MHz": {"r²SCAN": 0.048, "LAK": 0.05, "HSE06": 0.05}, "η": {"r²SCAN": 0.22, "LAK": 0.22, "HSE06": 0.21}}, {"nucleus": "¹⁷O of atom 134", "is": "a hydroxyl's O", "neighbours_(and_how_many_O_each_metal_has)": "Ga at 1.88 Å (4 O), In at 2.14 Å (4 O); H at 0.967 Å", "from_the_defect_Å": 0.97, "in_the_perfect_film": "Ga at 1.77 Å (4 O), In at 1.98 Å (4 O)", "moved_from_there_Å": 0.51, "in_the_perfect_film_in_r²SCAN": {"C_Q_MHz": -6.13, "η": 0.6}, "C_Q_MHz": {"r²SCAN": 7.59, "LAK": 7.36, "HSE06": 7.72}, "η": {"r²SCAN": 0.74, "LAK": 0.84, "HSE06": 0.69}}, {"nucleus": "⁶⁷Zn of atom 48", "is": "the nearest metal to an H on metal", "neighbours": "O at 2.00, 2.00, 2.04 and 2.18 Å; H at 1.88 Å; nearest metal In at 3.14 Å", "from_the_defect_Å": 1.88, "in_the_perfect_film": "O at 1.94, 1.95, 1.97 and 2.03 Å; nearest metal In at 3.01 Å", "moved_from_there_Å": 0.54, "in_the_perfect_film_in_r²SCAN": {"C_Q_MHz": 43.0, "η": 0.11}, "C_Q_MHz": {"r²SCAN": 12.3, "LAK": 12.5, "HSE06": 12.2}, "η": {"r²SCAN": 0.61, "LAK": 0.62, "HSE06": 0.65}}], "other_atoms_within_4_Å": {"columns": "the atom (and its neighbours), its distance from the defect in Å, C_Q in MHz in the perfect film in r²SCAN, the same here in r²SCAN, LAK and HSE06, and η here in r²SCAN", "rows": ["In 22 (4 O and 1 H, was 5 O) 1.89 353 49 48 52 0.60", "Ga 37 (4 O) 2.35 -25.0 -18.5 -18.5 -19.4 0.16", "O 116 (In3) 2.42 5.99 5.69 5.18 5.95 0.69", "In 15 (4 O) 2.52 -326 -326 -320 -347 1.00", "O 148 (InZn3) 2.73 -0.60 1.52 1.49 1.61 0.90", "O 87 (InGa2) 2.80 5.54 4.94 4.49 5.17 0.67", "O 101 (InZn3) 3.15 2.59 1.69 1.54 1.78 0.79", "Zn 64 (4 O) 3.20 32.6 34.2 34.7 34.8 0.25", "O 79 (InGaZn) 3.30 3.67 4.57 4.12 4.81 0.56", "O 150 (In2GaZn) 3.37 2.01 1.85 1.57 2.02 0.71", "O 121 (InZn3, was InZn2) 3.37 3.22 -1.03 -0.89 -1.18 0.54", "O 110 (In2GaZn) 3.41 4.56 1.90 1.68 2.08 0.10", "O 102 (InGa2) 3.43 5.50 5.60 5.10 5.86 0.29", "O 112 (In2GaZn) 3.53 2.47 1.85 1.53 2.06 0.23", "Zn 50 (4 O) 3.59 11.7 -17.2 -17.3 -18.1 0.27", "O 98 (In3Ga) 3.66 -2.68 -2.64 -2.43 -2.77 0.53", "O 162 (InGaZn) 3.73 4.38 4.52 4.14 4.72 0.78", "In 18 (4 O) 3.74 340 344 336 363 0.62", "In 10 (5 O) 3.76 93 -175 -174 -186 0.86", "Ga 39 (4 O) 3.76 -16.8 -15.5 -15.7 -16.1 0.95", "O 151 (InGa2) 3.84 4.04 4.07 3.68 4.27 0.34", "O 125 (In2Ga) 3.85 4.71 4.73 4.20 5.04 0.66"]}, "run_times": ["r²SCAN ground state, with core levels and field gradients, in VASP, 2 runs (168 to 170 atoms): 482 to 566 s each on 16 vCPUs (Intel Xeon).", "LAK ground state, with core levels and field gradients, in VASP (170 atoms): 906 s on 16 vCPUs (AMD EPYC).", "HSE06 ground state, with core levels and field gradients, in VASP (170 atoms): 3,180 s on 16 vCPUs (Intel Xeon)."]}